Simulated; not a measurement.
{"formula": "Y3SiO", "space_group": "Pnma", "property": "electric field gradients and quadrupole couplings", "method": {"name": "r²SCAN", "program": "dft", "known_error": "In our tests on 74 crystals, none a known magnet or with a U, 83 quadrupole couplings lay typically 10% from the measured ones, but small ones can be far off, and in four salts with nearly degenerate d orbitals Fe's Mössbauer splittings were mostly 1.6 to 3 times too large."}, "notes": ["The gradients are for atoms at rest. Vzz is the tensor's principal value of largest size. A coupling is the size of eQVzz/h, for the isotope's tabulated quadrupole moment Q (Stone, IAEA, INDC(NDS)-0833, 2021). A site's number counts its element's sites in the structure's order.", "The gradients are those of the magnetic state, whose order, uneven filling of the orbitals or slight distortion can give a site a gradient or an asymmetry that the structure's symmetry forbids. Where it makes a site's atoms differ, the largest is given. An NQR line leaves out the hyperfine field of that order, which would split it.", "The remaining notes are on the crystal's structure and ground state.", "r²SCAN can give a metal moments that are too large, or that the real one lacks, and can choose the wrong order."], "caution": "Some of these results are doubtful; see the notes after them.", "structure": {"cell": {"a": 7.272, "b": 9.158, "c": 6.255}, "sites": [["Y", "4c", 0.0279, 0.25, 0.1126], ["Y", "8d", 0.1861, 0.0511, 0.671], ["Si", "4c", 0.389, 0.25, 0.9434], ["O", "4a", 0, 0, 0]], "relaxed_in": "r²SCAN", "starting_structure": "a calculated one from the Open Quantum Materials Database"}, "values": {"sites": {"Y1": {"Vzz_1e21_V_per_m2": -5.21, "asymmetry": 0.84}, "Y2": {"Vzz_1e21_V_per_m2": 4.45, "asymmetry": 0.8}, "Si": {"Vzz_1e21_V_per_m2": -1.82, "asymmetry": 0.88}, "O": {"Vzz_1e21_V_per_m2": 1.78, "asymmetry": 0.64, "Vzz_axis": "at 80° to its shortest bond (to Y)", "isotope": "17O", "quadrupole_coupling_size_MHz": 1.1, "highest_NQR_line_MHz": 0.31}}}, "ground_state": {"method": "r²SCAN", "program": "dft", "energy_above_hull_meV_per_atom": 76, "magnetic_order": "ferromagnetic", "kind_of_order_is_decided_in_this_method": false}, "notes_on_the_results": {"notes": ["By Löwdin's projections, O's p orbital along the axis of Vzz holds 1.64 electrons, and the two across it 1.67 each on average. These counts move charge from anions to cations, so they compare only between sites with like neighbours, and to about 0.03 electron. In our tests an imbalance of under 0.2 electron followed the gradient poorly.", "At Y1, Y2 and Si, a coarser mesh of k-points may change the gradient by up to a quarter, or by 0.04 × 10²¹ V/m² where it is small.", "Where the asymmetry is near 1, Vzz's sign and axis say little.", "The remaining notes are on the crystal's structure and ground state.", "The magnetic order is undecided, since a rougher run with opposed spins, which are slight within the atomic spheres, ended near or below parallel spins and wasn't followed up."]}, "run_times": {"this_property": ["r²SCAN single point with electric field gradients, 2 runs (20 atoms, spin-polarised): 54 s (240 k-points) and 1.7 min (448 k-points) on 16 vCPUs (AMD EPYC).", "r²SCAN single point (20 atoms, 240 k-points, spin-polarised): 63 s on 16 vCPUs (AMD EPYC).", "Together these used 58 vCPU-minutes."]}}